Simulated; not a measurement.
{"formula": "Cs2CuCmBr6", "space_group": "Fm-3m", "property": "refractive index and optical absorption", "method": {"name": "r²SCAN+rVV10 by independent particles, moved to HSE06's gap, without excitons, local fields, phonons or spin–orbit coupling", "program": "dft", "known_error": "We have no test on magnets, and in our tests on 54 other crystals with direct gaps over 1.2 eV, it missed the refractive index measured below the gap by 3% on average."}, "notes": ["Spin–orbit coupling, which is left out, narrows the band gap by an estimated 0.18 eV, and may move the onsets by as much.", "The onsets share the error of HSE06's gap. We have no test on such magnets, and in our tests on four magnetic dioxides of actinides HSE06 missed the measured gap by 0.3 eV on average.", "The remaining notes are on the crystal's structure and ground state.", "Nearly all the compounds of Cm from which the hull is built are copies of like elements' compounds, so a missing competing phase is likelier than usual.", "r²SCAN binds monovalent Cu in halides too weakly against divalent Cu and the metal, by 0.3 to 0.5 eV for each Cu atom in our tests against measurement. So it makes the real CuCl, CuBr and CuI unstable, and halides with less Cu too stable.", "The gap of a halide in r²SCAN+rVV10 is typically 25 to 35% too narrow, by our tests.", "With spin–orbit coupling a gap in r²SCAN+rVV10 is usually too narrow, so it needn't be nearer the real one than the gap without.", "r²SCAN+rVV10 can choose the wrong magnetic order, or give one to a crystal that really has none."], "caution": "Some of these results are doubtful; see the notes after them.", "values": {"refractive_index_at_long_wavelengths": 1.84, "electronic_permittivity": 3.37, "refractive_index_at_589_nm": 1.87, "abbe_number": 34, "onset_of_direct_absorption_at_1_per_μm_eV": 4.28, "onset_above_band_gap_eV": 0.59, "onset_of_direct_absorption_at_10_per_μm_eV": 4.47, "direct_absorption_at_589_nm_per_μm": 0, "efficiency_of_an_ideal_solar_cell_0.5_μm_thick_by_direct_absorption_percent": 0.0}, "structure": {"cell": {"a": 10.969}, "sites": [["Cs", "8c", 0.25, 0.25, 0.25], ["Cu", "4a", 0, 0, 0], ["Cm", "4b", 0.5, 0.5, 0.5], ["Br", "24e", 0.2416, 0, 0]], "relaxed_in": "r²SCAN+rVV10", "starting_structure": "a guess, made by putting other elements into another crystal's structure, with its cell estimated from like compounds, by learned potentials and a fit to DFT's volumes"}, "ground_state": {"method": "r²SCAN+rVV10", "program": "dft", "energy_above_hull_meV_per_atom": 29, "magnetic_order": "antiferromagnetic"}, "notes_on_the_results": {"notes": ["Every transition is moved up by 2.26 eV, which makes the least direct gap 4.05 eV, as in HSE06. The band gap in HSE06 is 3.69 eV, and without phonons nothing is absorbed between the two.", "The transition across r²SCAN+rVV10's least direct gap is forbidden or nearly so: its Kane energy 2|p|²/m is under 0.01 eV. The first transition at that point whose mean Kane energy is 1 eV or more lies 1.94 eV higher.", "The polarisations' onsets lie close together: their spread, from where one reaches 1 per μm to where all do, is 0.02 eV.", "Up to 11 eV, the mean ε₂, smoothed by 0.1 eV, has 6 peaks, of which the lowest in energy and the most prominent are 1.0 at 4.5 eV, 1.9 at 6.0 eV, 5.0 at 7.6 eV and 4.5 at 10.0 eV.", "The shift exceeds the gap that it corrects, so the strength of the absorption near the edge is uncertain. Where that absorption is strong, the index is uncertain too, even at long wavelengths. In a magnet one shift for all transitions is crude, and those within an ion's own shell, which colour many such crystals, are missing. If p, d or f levels of Cm form a band edge, spin–orbit coupling mixes them, which can brighten a weak or forbidden transition, though not one that parity forbids. r²SCAN+rVV10 misplaces the f levels of Cm, so the transitions from or to them are unreliable.", "The order of its spins splits polarisations that the given structure makes alike, so the spread of the onsets is unsure, and the birefringence may owe something to that order.", "The remaining notes are on the crystal's structure and ground state.", "The spins lie 7.8 Å or more apart and hardly couple, so they would be paramagnetic at all but the lowest temperatures."]}, "run_times": {"this_property": ["HSE06 single point with band energies (20 atoms, 18 k-points, bands at 4 k-points, spin-polarised): 4.2 min on 32 vCPUs (Intel Xeon).", "r²SCAN+rVV10 single point with independent-particle optics, 2 runs (20 atoms, 64 k-points, spin-polarised): 2.2 min (1 k-point for the optics, 64 empty bands) and 19 min (138 empty bands, k·p interpolation between the k-points) on 16 vCPUs (Intel Xeon).", "Together these used 7.8 vCPU-hours."]}}